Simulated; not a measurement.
{"formula": "Zr2CrPt9", "space_group": "P4/mmm", "property": "magnetic ground state among collinear orders", "method": {"name": "r²SCAN", "program": "dft", "known_error": "On metals of V to Ni other than oxides and halides in our tests, it told rightly whether a magnet has a net moment or is an antiferromagnet in 82 of 96, made strong magnets' net moments 14% too large on average, and gave moments to 13 of 22 that have no magnetic order. Its competing phases and elements may have used any of our builds. Put on one zero, their energies agreed within 0.13 meV per atom in nine of ten, but about one magnetic run in fifty ended in another state."}, "notes": ["The moments are spins alone, and a site's is that within a sphere whose radius is about 0.4 of its atom's shortest bond.", "A label such as Pt1 counts that element's sites, in the structure's order.", "The values with spin–orbit coupling rest on a further run, with no atom moved and the spins started along c. All the others leave it out.", "The polarisation is averaged over about 0.1 eV.", "Moments that are too large can reverse the polarisation's sign, as they do in iron.", "r²SCAN puts the magnetic metals Cr, Fe and Co too low in energy beside many of their compounds, so one that has been made can seem unstable, most of all where that element is among its competing phases.", "In our tests r²SCAN made most magnetic metals' net moments too large, a few by over half. A weak moment can be several times too large, and even a large one may not be real."], "caution": "Some of these results are doubtful; see the notes after them.", "structure": {"cell": {"a": 3.987, "c": 11.954}, "sites": [["Zr", "2g", 0, 0, 0.3277], ["Cr", "1a", 0, 0, 0], ["Pt", "1c", 0.5, 0.5, 0], ["Pt", "2e", 0, 0.5, 0.5], ["Pt", "2h", 0.5, 0.5, 0.332], ["Pt", "4i", 0, 0.5, 0.1636]], "relaxed_in": "r²SCAN", "starting_structure": "a calculated one from the Alexandria database"}, "values": {"magnetic_order": "ferromagnetic", "kind_of_order_is_decided_in_this_method": false, "net_moment_μB_per_formula_unit": 3.33, "magnetisation_T": 0.2, "site_moments_μB": {"Cr": 3.38, "Pt1": -0.06}, "spin_polarisation_at_fermi_level_percent": 44, "with_spin_orbit": {"sizes_of_spin_moments_μB": {"Cr": 3.35}, "net_spin_moment_μB_per_formula_unit": 3.32}, "without_it_on_the_same_k_points": {"sizes_of_spin_moments_μB": {"Cr": 3.36}, "net_spin_moment_μB_per_formula_unit": 3.31}, "list_of_orders": [{"order": "parallel spins", "energy_meV_per_magnetic_atom": 0}, {"order": "spins opposed in none of the Cr–Cr pairs at 3.99 Å and all at 11.95 Å", "energy_meV_per_magnetic_atom": 5.9}, {"order": "spins opposed in all of the Cr–Cr pairs at 3.99 Å and half at 11.95 Å", "energy_meV_per_magnetic_atom": 35}, {"order": "spins opposed in all of the Cr–Cr pairs at 3.99 Å and none at 11.95 Å", "energy_meV_per_magnetic_atom": 35}]}, "ground_state": {"method": "r²SCAN", "program": "dft", "energy_above_hull_meV_per_atom": 8}, "notes_on_the_results": {"notes": ["By their coarse meshes of k-points, the list's energies can be several meV off.", "The magnetic order is undecided, since the lowest states are too close to rank with confidence. One of them has opposed spins and no net moment, and the values are for another.", "This is the lowest state found from seven collinear starts. The list's distances and energies, per Cr, are from rougher runs with fewer k-points, on the structure relaxed from parallel spins. With the full k-points, and relaxed only where that promised a gain, the best other state lies 0.9 meV per Cr higher. The list leaves out further states, from +42 up."]}}